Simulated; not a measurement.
{"formula": "Y5AgZn2", "space_group": "I4/mcm", "property": "Bader charges", "method": {"name": "r²SCAN, with Bader's analysis of the density", "program": "our DFT code", "known_error": "In our tests on over 100 crystals, our DFT code's and VASP's mean charges of an element differed by 0.01 e in the median, and by about 0.3 e at most, in perchlorates, where our DFT code's match a calculation with all the electrons."}, "notes": ["Sites are numbered by element in the order of the structure's list, and are given only where an element's atoms differ by 0.05 e or more.", "A Bader charge is not an oxidation state: in a salt it's usually smaller, and in an alloy it also counts how the atoms share the space.", "Our own script averages the atoms' charges, and gives any maximum of the density on a bond between two like atoms of a non-metal or metalloid to those atoms.", "Electrons between the atoms, as in an electride, count as an atom's unless the density has a maximum there."], "structure": {"cell": {"a": 7.381, "c": 15.289}, "sites": [["Y", "4c", 0, 0, 0], ["Y", "16l", 0.1679, 0.6679, 0.1487], ["Ag", "4a", 0, 0, 0.25], ["Zn", "8h", 0.3796, 0.8796, 0]], "relaxed_in": "r²SCAN", "starting_structure": "a calculated one from the Alexandria database"}, "values": {"mean_charges_e": {"Y": 1.27, "Ag": -2.59, "Zn": -1.88}, "charges_of_unlike_sites_e": {"Y1": 1.2, "Y2": 1.29}, "mean_basin_volumes_Å3": {"Y": 20.9, "Ag": 41.9, "Zn": 30.9}}, "ground_state": {"method": "r²SCAN", "program": "our DFT code", "energy_above_hull_meV_per_atom": 43, "magnetic_order": "none"}, "run_times": {"this_property": ["Our DFT code, r²SCAN single point with Bader charges (16 atoms, 245 k-points): 18 s on 16 vCPUs (Intel Xeon)."]}}